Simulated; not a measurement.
{"material": "amorphous SiO₂/largely crystalline HfO₂ with an oxide layer of 75% Nb and 25% Mg", "family": "dipole layers between amorphous silica and largely crystalline hafnia", "design": {"dopant": "Mg", "codopant": "Nb", "share": 75}, "added_cations_1e14_per_cm2": {"Mg": 1.81, "Nb": 5.44}, "method": "Learned potentials made this structure. NEP89 quenched the two films, and PET-MAD relaxed them, and then, with every mass set to 25 u, melted the middle of the stack at 5000 K, held it at 3200 K for 4.5 ps, cooled it to 1400 K in 9 ps and then to 100 K, and relaxed it. r²SCAN at 500 eV (PAW, Γ point, dipole correction) then relaxed it for up to 12 steps, towards 0.12 eV/Å. Atoms tagged 0 stayed where the potentials put them, and those tagged 2 moved as one body. The undoped stacks' and crystalline oxides' values were calculated beforehand in the DFT code, with the same PAW files. A threshold shift is the vacuum step of a blank, which is the same stack with a layer of HfO₂, less this stack's.", "check_against_measurements": "This method missed its check: for six elements, differences between mean shifts were 0.32 V off, where 0.25 was allowed and predicting no change gives 0.44. That supports a large change's direction, and not its size. The other quantities are unchecked. No measured shift was compared for Nb.", "limits": "There is no silicon channel, gate metal or fixed charge, and the layer was put at the interface by hand. The potentials have no explicit long-range electrostatics. PET-MAD's energies favour large dipoles more than r²SCAN's do, so it probably exaggerates differences between layers. The slab's free faces can set its gap. The melt's height is fixed by an assumed volume for each oxide, which the added thickness mostly repeats.", "note": "This is one small glass. Its step scatters from glass to glass by 0.6 to 1.2 V, depending on the layer, so only the mean of many is a prediction. A state's shares are as the DFT code divides it among the atoms, and another division would give other shares.", "zero_of_the_shifts": "The blank only adds HfO₂ to HfO₂, which should shift nothing, yet its vacuum step lies 0.26 ± 0.05 V from that of the stack with no layer, for an unknown cause. So the zero of these shifts is unsure by about that much, and those from the blank were mostly more negative than the measured ones. This layer's mean shift is negative from the blank and positive from the stack with no layer, so the calculation doesn't show which way it moves a threshold.", "threshold_shift_of_all_cells_V": {"mean": -0.23, "standard_error": 0.07, "cells": 128, "mean_from_the_stack_with_no_layer": 0.035}, "r2SCAN": {"vacuum_step_hafnia_less_silica_eV": -1.311, "slab_gap_eV": 3.182, "highest_filled_state_shares": {"Si": 0.0, "O": 0.95, "Hf": 0.04, "Nb": 0.0, "Mg": 0.0}, "lowest_empty_state_shares": {"Si": 0.0, "O": 0.34, "Hf": 0.07, "Nb": 0.59, "Mg": 0.0}, "threshold_shift_V": 0.07, "largest_force_left_eV_per_angstrom": 0.059, "dopants": {"Mg": {"effective_coordination_number": 5.1, "oxygen_bond_angstrom": 2.078, "share_of_its_oxygens_on_Si": 0.33, "share_of_its_oxygens_on_Hf": 0.44}, "Nb": {"effective_coordination_number": 4.75, "oxygen_bond_angstrom": 1.921, "share_of_its_oxygens_on_Si": 0.27, "share_of_its_oxygens_on_Hf": 0.54}}, "Si_O_Si_bridges": 43, "oxygens_on_one_Si": 10, "O_O_bonds": 0}, "structure_from_the_learned_potentials": {"cell_angstrom": [10.5, 10.5, 29.0], "elements": "Si Si O O O O Si Si O Si Si Si O O Si O O O O O Si Si Si O Si Si O O Si Si O Si O O O O O Si Si O O O O O O O O O O O Si O Si O O O Si O O O Si O O O O O O O O Si Si O O O O O Hf Hf Hf O O O Hf O O O O O Hf O Hf O Hf O O O O Hf O O Hf O Hf Hf Hf O O Hf Hf O Hf O O O O O Hf O O O O O Hf Hf Hf O Hf O Hf O O O O O O Hf O O O O O Hf O Hf Nb O Nb O O O O O Mg O Nb O Nb O O O O O O O O Nb O Mg Nb", "tags": "1110111010001000001010101001111100010000111001100100101001011110011001011121111112121222212121211222122211121122221211122121211222111122222211211111111111111111111111111", "positions_angstrom": [[1.862, 0.305, 12.339], [8.043, 1.12, 8.996], [1.87, 5.732, 9.378], [2.651, 1.291, 7.034], [5.573, 0.199, 18.161], [8.664, 9.442, 11.956], [4.764, 8.254, 11.803], [8.625, 1.405, 5.925], [6.174, 8.982, 11.6], [2.862, 2.906, 6.965], [1.826, 6.92, 8.318], [10.411, 3.842, 5.875], [8.896, 6.574, 15.791], [6.499, 3.457, 7.198], [7.624, 4.631, 7.242], [4.256, 3.054, 6.043], [7.015, 5.874, 6.418], [8.949, 10.359, 5.502], [5.045, 6.673, 12.18], [7.37, 8.236, 5.377], [9.259, 0.394, 11.647], [3.783, 0.12, 7.072], [2.614, 4.358, 9.732], [3.461, 9.398, 6.041], [7.635, 8.313, 11.478], [7.291, 8.768, 8.583], [8.755, 1.414, 7.568], [2.091, 4.421, 12.943], [8.976, 3.109, 12.482], [7.545, 3.954, 10.069], [8.435, 1.572, 12.42], [5.016, 5.068, 11.706], [2.096, 7.242, 5.172], [6.136, 8.044, 7.693], [7.091, 1.838, 5.439], [1.184, 6.914, 15.846], [9.135, 4.276, 6.788], [0.604, 6.722, 5.659], [6.324, 7.329, 6.229], [3.176, 3.6, 8.423], [2.098, 10.235, 13.865], [4.137, 9.104, 13.002], [7.238, 2.421, 9.566], [7.843, 4.937, 8.806], [9.776, 2.42, 5.293], [7.731, 7.954, 9.899], [1.676, 8.359, 9.096], [1.421, 3.504, 6.458], [3.222, 7.095, 7.494], [8.829, 3.85, 11.037], [3.409, 7.758, 6.016], [8.639, 8.682, 7.624], [6.157, 0.422, 16.641], [4.869, 7.239, 5.507], [3.935, 8.178, 10.43], [10.0, 7.893, 5.394], [8.78, 8.806, 5.975], [2.437, 10.17, 10.952], [7.026, 10.352, 8.831], [6.367, 4.577, 10.997], [1.532, 3.153, 12.14], [4.774, 4.514, 13.207], [1.564, 3.442, 10.544], [5.224, 0.85, 6.847], [3.758, 9.966, 8.533], [0.055, 2.982, 12.731], [3.859, 4.737, 10.669], [0.204, 5.249, 5.038], [0.657, 6.54, 7.276], [2.916, 9.224, 9.723], [5.748, 2.313, 6.326], [9.2, 0.716, 10.056], [7.011, 1.804, 16.625], [0.954, 9.414, 20.266], [7.896, 2.471, 23.956], [2.883, 0.783, 18.696], [7.64, 2.713, 18.408], [2.334, 4.209, 19.873], [4.6, 7.542, 19.861], [4.566, 7.872, 15.323], [0.95, 2.666, 20.287], [2.646, 5.976, 23.95], [7.49, 6.057, 18.588], [10.337, 2.474, 23.899], [8.724, 4.485, 18.073], [7.898, 5.97, 23.951], [2.639, 9.475, 23.954], [10.291, 7.726, 21.942], [9.042, 7.723, 23.529], [2.824, 6.813, 13.698], [6.455, 9.471, 22.429], [6.161, 2.398, 19.918], [9.043, 0.72, 23.531], [2.026, 1.944, 16.338], [7.568, 4.218, 22.14], [6.191, 7.734, 18.469], [6.245, 9.554, 20.306], [3.789, 0.722, 23.529], [5.042, 0.721, 21.944], [7.571, 0.718, 22.143], [8.223, 5.939, 13.962], [5.042, 7.72, 21.942], [3.79, 7.724, 23.526], [3.792, 4.223, 23.531], [10.122, 7.732, 19.869], [1.068, 4.494, 18.188], [8.241, 0.655, 18.584], [1.206, 5.976, 22.423], [2.178, 9.484, 18.487], [10.05, 1.63, 15.549], [6.456, 5.97, 22.428], [7.57, 7.722, 22.141], [5.042, 4.221, 21.946], [10.293, 0.722, 21.943], [8.757, 2.634, 20.187], [10.338, 5.975, 23.896], [2.369, 5.983, 17.373], [8.917, 6.043, 20.026], [3.69, 9.336, 20.017], [2.32, 7.726, 22.135], [2.321, 0.725, 22.138], [3.295, 7.517, 18.247], [6.455, 2.468, 22.429], [5.113, 4.231, 19.746], [1.203, 9.475, 22.424], [8.722, 7.82, 18.128], [4.47, 0.807, 19.828], [10.334, 9.475, 23.899], [1.206, 2.474, 22.426], [2.644, 2.475, 23.955], [0.966, 5.801, 20.346], [7.296, 9.728, 16.694], [0.762, 7.54, 18.177], [6.382, 6.038, 14.803], [5.08, 9.471, 23.897], [9.043, 4.219, 23.527], [5.086, 2.471, 23.903], [5.088, 5.975, 23.902], [7.891, 9.471, 23.962], [2.32, 4.224, 22.14], [3.701, 2.756, 20.221], [9.953, 4.183, 19.719], [10.292, 4.22, 21.941], [10.049, 0.812, 19.66], [4.551, 6.007, 14.442], [5.054, 0.218, 15.471], [3.765, 9.432, 14.884], [6.271, 5.938, 20.255], [0.748, 4.419, 15.444], [2.41, 1.832, 12.412], [7.819, 7.019, 12.394], [3.702, 5.788, 20.401], [1.082, 0.222, 15.551], [0.269, 0.315, 12.154], [0.55, 2.874, 16.532], [8.871, 9.371, 20.046], [7.334, 9.381, 18.794], [3.474, 5.336, 15.779], [6.334, 4.386, 18.162], [3.597, 4.583, 18.313], [2.522, 9.531, 16.35], [0.309, 10.388, 18.005], [10.002, 9.35, 15.664], [8.279, 4.02, 13.604], [10.275, 6.26, 13.419], [10.083, 7.761, 16.526], [9.981, 2.39, 18.138], [8.954, 0.407, 16.584], [1.345, 5.717, 14.112]]}, "structure_after_r2SCAN": {"cell_angstrom": [10.5, 10.5, 29.0], "elements": "Si Si O O O O Si Si O Si Si Si O O Si O O O O O Si Si Si O Si Si O O Si Si O Si O O O O O Si Si O O O O O O O O O O O Si O Si O O O Si O O O Si O O O O O O O O Si Si O O O O O Hf Hf Hf O O O Hf O O O O O Hf O Hf O Hf O O O O Hf O O Hf O Hf Hf Hf O O Hf Hf O Hf O O O O O Hf O O O O O Hf Hf Hf O Hf O Hf O O O O O O Hf O O O O O Hf O Hf Nb O Nb O O O O O Mg O Nb O Nb O O O O O O O O Nb O Mg Nb", "tags": "1110111010001000001010101001111100010000111001100100101001011110011001011121111112121222212121211222122211121122221211122121211222111122222211211111111111111111111111111", "positions_angstrom": [[1.927, 0.219, 12.353], [8.075, 1.091, 8.999], [1.869, 5.719, 9.372], [2.651, 1.291, 7.034], [5.725, -0.035, 18.159], [8.765, 9.353, 11.917], [4.841, 8.189, 11.794], [8.625, 1.405, 5.925], [6.259, 8.924, 11.69], [2.862, 2.906, 6.965], [1.826, 6.92, 8.318], [10.411, 3.842, 5.875], [8.995, 6.392, 15.779], [6.499, 3.457, 7.198], [7.624, 4.631, 7.242], [4.256, 3.054, 6.043], [7.015, 5.874, 6.418], [8.949, 10.359, 5.502], [5.117, 6.611, 12.167], [7.37, 8.236, 5.377], [9.336, 0.314, 11.609], [3.783, 0.12, 7.072], [2.634, 4.358, 9.734], [3.461, 9.398, 6.041], [7.703, 8.24, 11.479], [7.291, 8.768, 8.583], [8.755, 1.414, 7.568], [2.204, 4.312, 12.93], [9.046, 3.032, 12.44], [7.595, 3.925, 10.056], [8.507, 1.496, 12.37], [5.065, 5.02, 11.68], [2.096, 7.242, 5.172], [6.136, 8.044, 7.693], [7.091, 1.838, 5.439], [1.279, 6.716, 15.865], [9.135, 4.276, 6.788], [0.604, 6.722, 5.659], [6.324, 7.329, 6.229], [3.176, 3.6, 8.423], [2.17, 10.133, 13.868], [4.156, 8.992, 12.987], [7.286, 2.396, 9.562], [7.843, 4.937, 8.806], [9.776, 2.42, 5.293], [7.708, 7.925, 9.887], [1.71, 8.336, 9.129], [1.421, 3.504, 6.458], [3.222, 7.095, 7.494], [8.888, 3.809, 11.013], [3.409, 7.758, 6.016], [8.639, 8.682, 7.624], [6.291, 0.206, 16.631], [4.869, 7.239, 5.507], [4.054, 8.153, 10.389], [10.0, 7.893, 5.394], [8.78, 8.806, 5.975], [2.516, 10.095, 10.974], [7.026, 10.352, 8.831], [6.41, 4.514, 10.982], [1.61, 3.066, 12.127], [4.842, 4.43, 13.167], [1.635, 3.384, 10.539], [5.224, 0.85, 6.847], [3.758, 9.966, 8.533], [0.123, 2.916, 12.696], [3.894, 4.751, 10.642], [0.204, 5.249, 5.038], [0.657, 6.54, 7.276], [2.981, 9.18, 9.728], [5.748, 2.313, 6.326], [9.254, 0.645, 10.018], [7.157, 1.579, 16.61], [1.06, 9.158, 20.261], [7.996, 2.215, 23.953], [3.033, 0.525, 18.66], [7.744, 2.474, 18.399], [2.431, 3.935, 19.86], [4.705, 7.293, 19.855], [4.706, 7.746, 15.272], [1.041, 2.394, 20.276], [2.746, 5.72, 23.946], [7.592, 5.821, 18.586], [10.437, 2.218, 23.896], [8.832, 4.253, 18.067], [7.998, 5.714, 23.948], [2.739, 9.219, 23.95], [10.391, 7.471, 21.939], [9.142, 7.467, 23.525], [2.914, 6.671, 13.728], [6.555, 9.215, 22.425], [6.266, 2.143, 19.911], [9.143, 0.464, 23.528], [2.127, 1.759, 16.369], [7.668, 3.962, 22.136], [6.294, 7.495, 18.472], [6.33, 9.312, 20.301], [3.889, 0.466, 23.526], [5.142, 0.465, 21.941], [7.671, 0.463, 22.139], [8.318, 5.829, 13.93], [5.142, 7.464, 21.939], [3.89, 7.468, 23.522], [3.892, 3.967, 23.527], [10.215, 7.509, 19.874], [1.156, 4.231, 18.177], [8.356, 0.418, 18.594], [1.306, 5.72, 22.419], [2.299, 9.242, 18.493], [10.173, 1.43, 15.547], [6.556, 5.714, 22.424], [7.67, 7.466, 22.137], [5.142, 3.966, 21.942], [10.393, 0.466, 21.94], [8.86, 2.401, 20.183], [10.438, 5.719, 23.893], [2.454, 5.754, 17.386], [9.011, 5.817, 20.016], [3.791, 9.085, 20.018], [2.42, 7.47, 22.131], [2.421, 0.47, 22.134], [3.409, 7.275, 18.233], [6.555, 2.212, 22.426], [5.21, 3.982, 19.741], [1.303, 9.22, 22.42], [8.823, 7.612, 18.13], [4.594, 0.555, 19.828], [10.434, 9.22, 23.895], [1.306, 2.218, 22.422], [2.744, 2.219, 23.951], [1.068, 5.525, 20.34], [7.422, 9.505, 16.687], [0.858, 7.286, 18.187], [6.489, 5.882, 14.806], [5.18, 9.215, 23.893], [9.143, 3.964, 23.523], [5.186, 2.215, 23.899], [5.188, 5.719, 23.899], [7.991, 9.216, 23.958], [2.42, 3.968, 22.136], [3.805, 2.499, 20.229], [10.044, 3.955, 19.712], [10.392, 3.964, 21.937], [10.154, 0.586, 19.668], [4.66, 5.873, 14.454], [5.16, 0.049, 15.483], [3.854, 9.292, 14.876], [6.366, 5.693, 20.248], [0.901, 4.232, 15.428], [2.477, 1.744, 12.415], [7.906, 6.932, 12.37], [3.806, 5.53, 20.392], [1.183, 0.037, 15.572], [0.339, 0.247, 12.132], [0.655, 2.691, 16.532], [8.959, 9.134, 20.065], [7.44, 9.15, 18.789], [3.594, 5.187, 15.792], [6.438, 4.147, 18.169], [3.688, 4.336, 18.314], [2.612, 9.314, 16.335], [0.411, 10.139, 18.008], [10.118, 9.146, 15.652], [8.341, 3.912, 13.582], [10.36, 6.104, 13.413], [10.177, 7.572, 16.539], [10.064, 2.144, 18.118], [9.096, 0.205, 16.61], [1.435, 5.575, 14.118]]}, "run_times": ["melt and quench of 2 cells with the learned potential PET-MAD, 64 runs (169 atoms): 3,470 to 7,090 s each on 4 vCPUs (AMD EPYC, Intel Xeon).", "r²SCAN relaxation, 128 runs (169 atoms): 114 to 1,054 s each on 16 vCPUs (AMD EPYC, Intel Xeon).", "HSE06 single point, 4 runs (169 atoms): 475 to 845 s each on 16 vCPUs (AMD EPYC, Intel Xeon)."]}